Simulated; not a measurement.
{"material": "TiCu₂Al on AlN(0001)", "family": "contacts to nitride semiconductors", "design": {"semiconductor": "AlN", "face": "(0001)", "contact": "TiCu2Al"}, "name": "TiCu₂Al on AlN(0001)", "semiconductor": "AlN", "semiconductor_face": "(0001)", "contact": "TiCu2Al", "contact_structure": "relaxed from COD 1541231", "contact_space_group": "Fm-3m", "spin": "none, so any magnetic order is left out", "terminating_element": null, "segregated_element": null, "method": "Periodic cells of alternating semiconductor and contact, each with two interfaces and its own orientation of the contact, which takes the strain. The learned potential PET-MAD chose each cell's endings and arrangement. Our DFT code then relaxed all but the semiconductor's middle in r²SCAN (PAW, 480 eV). A barrier joins r²SCAN's Fermi level to the bulk's HSE06 band edges through the electrostatic potential in that middle, with spin–orbit coupling in the valence edge. It is the named face's, and the interface energy is the mean of that face's and the opposite one's. The interface energy is against the bulk semiconductor and the strained contact, whose strain energy is the learned potential's, at the chemical potentials given, which are in the middle of any range that is left free, and against the pure element for any added atoms. That with no reservoir has each cell at the potentials that favour it least, of those that the two crystals allow. A relaxation has settled once its forces are under 0.12 eV/Å and the next step promises under 0.03 eV, or once they are under 0.35 eV/Å and two steps have gained under 0.03 eV.", "check_against_measurements": {"summary": "This method failed its comparison with measurements on such contacts. Against published electron barriers of 13 contacts on GaN and AlN, it was 1.16 eV off (root mean square), though studies of n-type and p-type layers differ by more than that among themselves. Within one study, the difference between two contacts was 1.00 eV off, which is worse than the 0.42 eV of predicting none. AlGaN₂, BN, most compounds and interface energies are unchecked. That comparison came before the search was made to favour stoichiometric faces, and a rerun of most of its cases was still worse than predicting none. The calculated gaps of GaN and AlN are 3.15 and 5.61 eV, against a measured 3.43 (Liu et al., MRS Proceedings) and 6.02 (Physical Review B 82, 075208, 2010). So these values are this method's, and aren't known to be a real contact's.", "properties": {}}, "notes": ["with one cell, the barrier is that of the arrangement found, and another search could give a different one", "on this polar face the barrier is rough, as the potential's slope in the semiconductor's middle is followed in a straight line to the face", "every interface is clean and at 0 K; the search lets the outer 3 to 4 Å of each crystal mix, which for a reactive metal can take up most or all of the contact, as that may be only 11 Å thick", "the search is short and can miss the lowest arrangement, and the barriers have no image lowering or band bending", "the k-mesh is shifted to leave out the zone's centre, so states at a band's very edge aren't sampled; a negative barrier means that the Fermi level lies in the band, and its size is rough", "VASP supplied the band edges' small steps from the k-mesh to the true extrema, and the spin–orbit shift", "in choosing the cells, any more or less N than a stoichiometric face has was priced at whichever end of the semiconductor's range of chemical potentials favours it least", "the search could add or remove outer atoms, so the element that meets the contact needn't be the one that usually ends this face"], "electron_barrier_eV": 2.02, "hole_barrier_eV": 3.59, "hse06_band_gap_eV": 5.61, "interface_energy_J_per_m2": 2.33, "interface_energy_with_no_reservoir_J_per_m2": 2.43, "values_are": "means over the cells", "cells_without_a_result": 0, "barrier_standard_error_eV": 0.27, "barrier_standard_error_is": "from the 0.27 eV by which such a contact's cells usually scatter", "chemical_potentials_against_the_elements_eV": {"Al": -0.46, "N": -2.81, "Ti": -0.46, "Cu": -0.23}, "cells": [{"contact_face": "(111)", "contact_strains_percent": [-2.9, -2.9], "area_angstrom2": 58.5, "formula": "Al79Cu29N63Ti16", "electron_barrier_eV": 2.02, "hole_barrier_eV": 3.59, "interface_energy_J_per_m2": 2.33, "rough_electron_barrier_at_the_opposite_face_eV": 2.62, "k_mesh": [4, 4, 1], "largest_force_eV_per_angstrom": 0.042, "relaxation_settled": true, "thickest_mixed_layer_angstrom": 0.0, "contact_atoms": 61, "contact_atoms_over_3.6_angstrom_from_the_semiconductors": 44, "structure_from_the_learned_potential": {"lattice_angstrom": [[-1.553, 8.069, 0.0], [-6.212, -5.38, 0.0], [3.102, 0.066, 37.028]], "species": ["Cu", "Cu", "Cu", "Cu", "Al", "Al", "Al", "Al", "Cu", "Cu", "Cu", "Cu", "Ti", "Ti", "Ti", "Ti", "N", "N", "N", "N", "N", "N", "N", "Al", "Al", "Al", "Al", "Al", "Al", "Al", "N", "N", "N", "N", "N", "N", "N", "Al", "Al", "Al", "Al", "Al", "Al", "Al", "N", "N", "N", "N", "N", "N", "N", "Al", "Al", "Al", "Al", "Al", "Al", "Al", "N", "N", "N", "N", "N", "N", "N", "Al", "Al", "Al", "Al", "Al", "Al", "Al", "N", "N", "N", "N", "N", "N", "N", "Al", "Al", "Al", "Al", "Al", "Al", "Al", "N", "N", "N", "N", "N", "N", "N", "Al", "Al", "Al", "Al", "Al", "Al", "Al", "N", "N", "N", "N", "N", "N", "N", "Al", "Al", "Al", "Al", "Al", "Al", "Al", "N", "N", "N", "N", "N", "N", "N", "Al", "Al", "Al", "Al", "Al", "Al", "Al", "N", "N", "N", "N", "N", "N", "N", "Al", "Al", "Al", "Al", "Al", "Al", "Al", "Cu", "Cu", "Al", "Al", "Al", "Cu", "Cu", "Al", "Cu", "Ti", "Ti", "Ti", "Ti", "Cu", "Cu", "Cu", "Cu", "Al", "Al", "Al", "Al", "Cu", "Cu", "Cu", "Cu", "Ti", "Ti", "Ti", "Ti", "Cu", "Cu", "Cu", "Cu", "Al", "Al", "Al", "Al", "Cu", "Cu", "Cu", "Cu", "Ti", "Ti", "Ti", "Ti"], "cartesian_positions_angstrom": [[-4.656, -2.701, -14.932], [-5.451, 1.354, -14.59], [-1.56, -0.031, -14.589], [-2.307, 4.03, -14.576], [-6.166, -0.879, -13.936], [-3.879, 5.772, -13.928], [-7.033, 3.155, -13.934], [-3.106, 1.784, -13.928], [-4.76, 3.548, -13.265], [-3.805, -0.53, -13.261], [-0.754, 2.336, -13.259], [-1.549, 6.267, -13.147], [-4.661, -2.699, -12.304], [-4.881, 1.18, -11.83], [-1.691, 0.546, -11.833], [-2.751, 3.622, -11.824], [-6.102, 0.125, -10.302], [-0.167, 0.027, -10.304], [-3.05, 5.219, -10.3], [-4.641, 2.605, -10.288], [-1.631, 2.718, -10.284], [-3.043, 0.05, -10.284], [-4.659, -2.694, -10.308], [-6.261, -3.564, -9.707], [-4.612, -0.872, -9.707], [-4.657, 4.426, -9.707], [-1.418, 4.543, -9.647], [-1.568, -1.048, -9.645], [-6.332, 1.877, -9.649], [-3.105, 1.789, -9.541], [-6.222, -3.577, -7.813], [-4.644, -0.895, -7.813], [-4.664, 4.467, -7.813], [-1.512, 4.489, -7.779], [-6.238, 1.824, -7.78], [-1.567, -0.937, -7.778], [-3.106, 1.792, -7.703], [-4.66, -2.691, -7.19], [-0.028, 0.01, -7.17], [-3.102, 5.347, -7.17], [-6.188, 0.018, -7.17], [-1.538, 2.7, -7.15], [-3.104, -0.02, -7.15], [-4.677, 2.696, -7.15], [-4.659, -2.691, -5.298], [-6.205, 0.004, -5.287], [-3.105, -0.008, -5.273], [-4.666, 2.691, -5.274], [-0.008, 0.002, -5.287], [-1.548, 2.693, -5.274], [-3.105, 5.369, -5.287], [-6.21, -3.586, -4.671], [-1.548, 4.485, -4.671], [-4.659, -0.9, -4.671], [-6.217, 1.795, -4.671], [-1.553, -0.904, -4.671], [-3.106, 1.792, -4.674], [-4.661, 4.483, -4.671], [-6.212, -3.586, -2.781], [-1.553, 4.483, -2.781], [-4.659, -0.897, -2.781], [-6.212, 1.793, -2.781], [-1.553, -0.897, -2.781], [-3.106, 1.793, -2.781], [-4.659, 4.483, -2.781], [-4.659, -2.69, -2.193], [-6.212, 0.0, -2.193], [-3.106, 0.0, -2.193], [-4.659, 2.69, -2.193], [0.0, 0.0, -2.193], [-1.553, 2.69, -2.193], [-3.106, 5.38, -2.193], [-4.659, -2.69, -0.294], [-6.212, 0.0, -0.294], [-3.106, 0.0, -0.294], [-4.659, 2.69, -0.294], [0.0, 0.0, -0.294], [-1.553, 2.69, -0.294], [-3.106, 5.38, -0.294], [-6.212, -3.586, 0.294], [-1.553, 4.483, 0.294], [-4.659, -0.897, 0.294], [-6.212, 1.793, 0.294], [-1.553, -0.897, 0.294], [-3.106, 1.793, 0.294], [-4.659, 4.483, 0.294], [-6.212, -3.586, 2.193], [-1.553, 4.483, 2.193], [-4.659, -0.897, 2.193], [-6.212, 1.793, 2.193], [-1.553, -0.897, 2.193], [-3.106, 1.793, 2.193], [-4.659, 4.483, 2.193], [-4.659, -2.69, 2.781], [-6.212, 0.0, 2.781], [-3.106, 0.0, 2.781], [-4.659, 2.69, 2.781], [0.0, 0.0, 2.781], [-1.553, 2.69, 2.781], [-3.106, 5.38, 2.781], [-4.66, -2.69, 4.693], [-6.213, -0.002, 4.688], [-3.104, 0.0, 4.688], [-4.66, 2.692, 4.688], [0.0, 0.001, 4.694], [-1.552, 2.69, 4.692], [-3.106, 5.38, 4.697], [-6.213, -3.585, 5.262], [-1.552, 4.482, 5.262], [-4.658, -0.894, 5.254], [-6.21, 1.791, 5.254], [-1.553, -0.894, 5.261], [-3.108, 1.794, 5.254], [-4.661, 4.483, 5.261], [-4.655, -0.888, 7.167], [-3.112, 1.796, 7.167], [-6.206, 1.787, 7.168], [-4.662, 4.486, 7.188], [-1.552, 4.48, 7.19], [-1.55, -0.892, 7.189], [-6.212, -3.583, 7.192], [-7.745, 2.685, 7.726], [-3.105, 5.381, 7.719], [-3.111, 0.011, 7.732], [-4.661, -2.669, 7.728], [-4.662, 2.684, 7.734], [-6.204, 0.0, 7.737], [-1.569, 2.68, 7.735], [-3.097, 0.019, 9.659], [-7.719, 2.678, 9.657], [-4.678, 2.696, 9.66], [-4.668, -2.644, 9.661], [-6.207, -0.02, 9.668], [-3.104, 5.384, 9.673], [-1.59, 2.663, 9.672], [-1.527, -0.842, 10.196], [-6.212, -3.587, 10.186], [-4.711, 4.486, 10.208], [-1.528, 4.439, 10.221], [-6.184, 1.771, 10.33], [-4.65, -0.86, 10.332], [-3.148, 1.783, 10.342], [-3.105, 5.412, 11.85], [-4.662, 0.944, 12.539], [-3.103, -0.833, 12.715], [-3.904, 3.18, 12.724], [-6.98, 0.494, 12.735], [-0.782, -0.393, 12.778], [-3.89, -3.09, 12.781], [-6.222, -3.53, 12.841], [-1.562, 3.654, 12.898], [-2.355, 1.394, 14.133], [-5.407, -1.281, 14.136], [-6.217, 2.73, 14.142], [-3.116, 5.448, 14.322], [-3.891, 3.187, 15.257], [-3.112, -0.829, 15.264], [-6.98, 0.5, 15.262], [-6.215, -3.533, 15.306], [-1.559, 3.645, 15.999], [-4.662, 0.955, 16.0], [-0.779, -0.396, 16.012], [-3.881, -3.08, 16.011], [-2.325, 1.405, 16.79], [-5.441, -1.294, 16.791], [-3.105, 5.434, 16.906], [-6.217, 2.751, 16.798], [-3.125, -0.822, 17.808], [-6.215, -3.529, 17.802], [-3.891, 3.171, 17.808], [-6.966, 0.509, 17.81], [-1.558, 3.65, 18.69], [-4.662, 0.954, 18.749], [-0.784, -0.397, 18.692], [-3.879, -3.085, 18.69], [-2.342, 1.405, 19.557], [-5.433, -1.28, 19.557], [-3.108, 5.436, 19.531], [-6.211, 2.739, 19.56], [-3.103, -0.839, 20.409], [-6.213, -3.53, 20.344], [-3.886, 3.199, 20.414], [-6.993, 0.504, 20.413], [-3.937, -3.085, 21.269], [-0.76, -0.344, 21.268], [-4.662, 0.95, 21.37], [-1.522, 3.603, 21.268]]}, "structure_relaxed_in_r2scan": {"lattice_angstrom": [[-1.553, 8.069, 0.0], [-6.212, -5.38, 0.0], [3.09, 0.057, 36.997]], "species": ["Cu", "Cu", "Cu", "Cu", "Al", "Al", "Al", "Al", "Cu", "Cu", "Cu", "Cu", "Ti", "Ti", "Ti", "Ti", "N", "N", "N", "N", "N", "N", "N", "Al", "Al", "Al", "Al", "Al", "Al", "Al", "N", "N", "N", "N", "N", "N", "N", "Al", "Al", "Al", "Al", "Al", "Al", "Al", "N", "N", "N", "N", "N", "N", "N", "Al", "Al", "Al", "Al", "Al", "Al", "Al", "N", "N", "N", "N", "N", "N", "N", "Al", "Al", "Al", "Al", "Al", "Al", "Al", "N", "N", "N", "N", "N", "N", "N", "Al", "Al", "Al", "Al", "Al", "Al", "Al", "N", "N", "N", "N", "N", "N", "N", "Al", "Al", "Al", "Al", "Al", "Al", "Al", "N", "N", "N", "N", "N", "N", "N", "Al", "Al", "Al", "Al", "Al", "Al", "Al", "N", "N", "N", "N", "N", "N", "N", "Al", "Al", "Al", "Al", "Al", "Al", "Al", "N", "N", "N", "N", "N", "N", "N", "Al", "Al", "Al", "Al", "Al", "Al", "Al", "Cu", "Cu", "Al", "Al", "Al", "Cu", "Cu", "Al", "Cu", "Ti", "Ti", "Ti", "Ti", "Cu", "Cu", "Cu", "Cu", "Al", "Al", "Al", "Al", "Cu", "Cu", "Cu", "Cu", "Ti", "Ti", "Ti", "Ti", "Cu", "Cu", "Cu", "Cu", "Al", "Al", "Al", "Al", "Cu", "Cu", "Cu", "Cu", "Ti", "Ti", "Ti", "Ti"], "cartesian_positions_angstrom": [[-4.66, -2.711, -14.928], [-5.472, 1.372, -14.53], [-1.544, -0.042, -14.515], [-2.289, 4.058, -14.439], [-6.129, -0.882, -13.954], [-3.907, 5.762, -13.949], [-7.039, 3.183, -13.923], [-3.102, 1.79, -13.988], [-4.755, 3.544, -13.287], [-3.789, -0.513, -13.271], [-0.757, 2.35, -13.268], [-1.546, 6.278, -13.14], [-4.652, -2.696, -12.247], [-4.8, 1.19, -11.822], [-1.727, 0.639, -11.807], [-2.823, 3.551, -11.786], [-6.124, 0.115, -10.278], [-0.144, 0.019, -10.271], [-3.054, 5.244, -10.274], [-4.624, 2.62, -10.229], [-1.631, 2.699, -10.226], [-3.056, 0.059, -10.225], [-4.66, -2.69, -10.264], [-6.255, -3.577, -9.702], [-4.629, -0.863, -9.707], [-4.649, 4.443, -9.698], [-1.432, 4.541, -9.661], [-1.564, -1.03, -9.656], [-6.32, 1.87, -9.662], [-3.106, 1.788, -9.514], [-6.22, -3.578, -7.78], [-4.649, -0.894, -7.783], [-4.662, 4.472, -7.779], [-1.517, 4.489, -7.758], [-6.234, 1.822, -7.758], [-1.566, -0.932, -7.754], [-3.106, 1.792, -7.662], [-4.66, -2.689, -7.195], [-0.025, 0.008, -7.182], [-3.1, 5.352, -7.18], [-6.192, 0.018, -7.182], [-1.536, 2.703, -7.156], [-3.104, -0.023, -7.156], [-4.679, 2.698, -7.155], [-4.659, -2.69, -5.282], [-6.204, 0.006, -5.274], [-3.106, -0.009, -5.259], [-4.667, 2.694, -5.258], [-0.009, 0.003, -5.274], [-1.545, 2.694, -5.259], [-3.104, 5.369, -5.273], [-6.209, -3.586, -4.682], [-1.546, 4.486, -4.683], [-4.66, -0.899, -4.682], [-6.218, 1.797, -4.683], [-1.553, -0.904, -4.683], [-3.106, 1.793, -4.689], [-4.661, 4.485, -4.682], [-6.212, -3.586, -2.781], [-1.553, 4.483, -2.781], [-4.659, -0.897, -2.781], [-6.212, 1.793, -2.781], [-1.553, -0.897, -2.781], [-3.106, 1.793, -2.781], [-4.659, 4.483, -2.781], [-4.659, -2.69, -2.193], [-6.212, 0.0, -2.193], [-3.106, 0.0, -2.193], [-4.659, 2.69, -2.193], [0.0, 0.0, -2.193], [-1.553, 2.69, -2.193], [-3.106, 5.38, -2.193], [-4.659, -2.69, -0.294], [-6.212, 0.0, -0.294], [-3.106, 0.0, -0.294], [-4.659, 2.69, -0.294], [0.0, 0.0, -0.294], [-1.553, 2.69, -0.294], [-3.106, 5.38, -0.294], [-6.212, -3.586, 0.294], [-1.553, 4.483, 0.294], [-4.659, -0.897, 0.294], [-6.212, 1.793, 0.294], [-1.553, -0.897, 0.294], [-3.106, 1.793, 0.294], [-4.659, 4.483, 0.294], [-6.212, -3.586, 2.193], [-1.553, 4.483, 2.193], [-4.659, -0.897, 2.193], [-6.212, 1.793, 2.193], [-1.553, -0.897, 2.193], [-3.106, 1.793, 2.193], [-4.659, 4.483, 2.193], [-4.659, -2.69, 2.781], [-6.212, 0.0, 2.781], [-3.106, 0.0, 2.781], [-4.659, 2.69, 2.781], [0.0, 0.0, 2.781], [-1.553, 2.69, 2.781], [-3.106, 5.38, 2.781], [-4.658, -2.691, 4.686], [-6.214, -0.004, 4.681], [-3.103, -0.001, 4.682], [-4.659, 2.691, 4.682], [-0.0, -0.0, 4.687], [-1.552, 2.69, 4.685], [-3.105, 5.379, 4.687], [-6.212, -3.586, 5.272], [-1.554, 4.481, 5.274], [-4.658, -0.895, 5.264], [-6.21, 1.789, 5.263], [-1.552, -0.898, 5.273], [-3.107, 1.793, 5.265], [-4.658, 4.483, 5.272], [-4.656, -0.89, 7.16], [-3.112, 1.791, 7.162], [-6.205, 1.782, 7.16], [-4.658, 4.486, 7.182], [-1.556, 4.477, 7.185], [-1.548, -0.899, 7.184], [-6.213, -3.585, 7.179], [-7.743, 2.682, 7.747], [-3.104, 5.377, 7.766], [-3.109, 0.005, 7.758], [-4.66, -2.671, 7.751], [-4.661, 2.683, 7.756], [-6.207, -0.006, 7.761], [-1.569, 2.676, 7.764], [-3.097, 0.012, 9.659], [-7.71, 2.683, 9.645], [-4.677, 2.692, 9.654], [-4.671, -2.647, 9.651], [-6.206, -0.027, 9.663], [-3.103, 5.38, 9.692], [-1.586, 2.651, 9.672], [-1.518, -0.826, 10.227], [-6.206, -3.591, 10.214], [-4.724, 4.474, 10.243], [-1.513, 4.423, 10.266], [-6.182, 1.763, 10.346], [-4.65, -0.866, 10.35], [-3.151, 1.78, 10.364], [-3.098, 5.423, 11.851], [-4.655, 0.965, 12.53], [-3.105, -0.821, 12.7], [-3.888, 3.198, 12.711], [-6.976, 0.524, 12.71], [-0.8, -0.376, 12.805], [-3.876, -3.087, 12.809], [-6.228, -3.499, 12.791], [-1.554, 3.7, 12.985], [-2.4, 1.398, 14.082], [-5.381, -1.224, 14.085], [-6.202, 2.72, 14.09], [-3.126, 5.473, 14.31], [-3.907, 3.21, 15.229], [-3.109, -0.807, 15.238], [-6.98, 0.505, 15.226], [-6.223, -3.524, 15.248], [-1.569, 3.647, 15.936], [-4.666, 0.966, 15.982], [-0.781, -0.392, 15.967], [-3.892, -3.067, 15.959], [-2.312, 1.413, 16.757], [-5.462, -1.297, 16.747], [-3.115, 5.426, 16.901], [-6.233, 2.769, 16.762], [-3.146, -0.809, 17.787], [-6.213, -3.518, 17.771], [-3.907, 3.156, 17.796], [-6.957, 0.518, 17.788], [-1.571, 3.658, 18.594], [-4.665, 0.957, 18.73], [-0.795, -0.39, 18.61], [-3.869, -3.079, 18.615], [-2.348, 1.411, 19.529], [-5.441, -1.282, 19.521], [-3.112, 5.432, 19.507], [-6.213, 2.742, 19.534], [-3.099, -0.842, 20.387], [-6.223, -3.545, 20.306], [-3.896, 3.199, 20.435], [-7.006, 0.504, 20.398], [-3.974, -3.071, 21.208], [-0.759, -0.337, 21.208], [-4.679, 0.922, 21.336], [-1.501, 3.592, 21.196]]}}], "notes_on_the_results": {"notes": ["the search could add or remove atoms at the chemical potentials given, as if from a reservoir, and the interface energy includes what that gained; had the two crystals been their only source, with pure elements left over, the same cells would give 2.43 J/m², or less if those elements reacted in turn"]}, "run_times": ["structure search with the learned potential PET-MAD (187 atoms): 570 s on 16 vCPUs (Intel Xeon).", "r²SCAN relaxation in our DFT code (187 atoms): 288 s on 16 vCPUs (AMD EPYC).", "r²SCAN single point in our DFT code (187 atoms): 991 s on 16 vCPUs (AMD EPYC)."]}